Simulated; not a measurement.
{"formula": "YbIrF7", "space_group": "P2_1", "property": "Bader charges", "method": {"name": "r²SCAN, with Bader's analysis of the density", "program": "our DFT code", "known_error": "In our tests on over 100 crystals, our DFT code's and VASP's mean charges of an element differed by 0.01 e in the median, and by about 0.3 e at most, in perchlorates, where our DFT code's match a calculation with all the electrons."}, "notes": ["Sites are numbered by element in the order of the structure's list, and are given only where an element's atoms differ by 0.05 e or more.", "A Bader charge is not an oxidation state: in a salt it's usually smaller, and in an alloy it also counts how the atoms share the space.", "Our own script averages the atoms' charges, and gives any maximum of the density on a bond between two like atoms of a non-metal or metalloid to those atoms.", "The values leave out spin–orbit coupling.", "The remaining notes are on the crystal's structure and ground state.", "r²SCAN binds trivalent Yb too weakly, by about 0.6 eV for each Yb atom beyond its usual error, and divalent YbCl₂ by 0.4, in our tests against measurement. It also puts Yb's filled 4f levels too high, which narrows the gap of a compound of divalent Yb or closes it.", "The ground state's two gaps alone don't show whether spin–orbit coupling has inverted the bands.", "Beside the open 4f shell of trivalent Ce, Eu or Yb, the gap in r²SCAN usually opens at the 4f levels, and was 4 to 8 times too narrow in our tests on five oxides.", "The magnetic orders were compared without spin–orbit coupling, which is strong on Ir, and can change which is lowest.", "r²SCAN can choose the wrong magnetic order, or give one to a crystal that really has none."], "caution": "The crystal's structure or ground state is in some doubt; see the notes after the results.", "values": {"mean_charges_e": {"Yb": 2.35, "Ir": 2.25, "F": -0.66}, "charges_of_unlike_sites_e": {"F1": -0.77, "F2": -0.64, "F3": -0.66, "F4": -0.63, "F5": -0.61, "F6": -0.67, "F7": -0.64}, "mean_basin_volumes_Å3": {"Yb": 11.8, "Ir": 12.1, "F": 14.0}}, "structure": {"cell": {"a": 5.801, "b": 5.487, "c": 8.099, "beta": 103.82}, "sites": [["Yb", "2a", 0.1461, 0, 0.1912], ["Ir", "2a", 0.3217, 0.9879, 0.7259], ["F", "2a", 0.0579, 0.2956, 0.0147], ["F", "2a", 0.1319, 0.2798, 0.709], ["F", "2a", 0.0356, 0.7828, 0.6881], ["F", "2a", 0.2854, 0.9884, 0.4841], ["F", "2a", 0.3716, 0.9733, 0.967], ["F", "2a", 0.384, 0.682, 0.2438], ["F", "2a", 0.4943, 0.1953, 0.2654]], "relaxed_in": "r²SCAN", "starting_structure": "a guess, made by putting other elements into another crystal's structure, and relaxing or resizing it with learned potentials"}, "ground_state": {"method": "r²SCAN", "program": "our DFT code", "energy_above_hull_meV_per_atom": 0, "magnetic_order": "ferromagnetic", "kind_of_order_is_decided_in_this_method": false}, "notes_on_the_results": {"notes": ["The basins leave out 3% of the cell, where the density is under 0.001 electrons per bohr³.", "The remaining notes are on the crystal's structure and ground state.", "The crystal's relaxation moved far from the starting structure.", "The magnetic order is undecided, since the lowest states are too close to rank with confidence.", "The gap depends on the order: in r²SCAN and on the same k-points, another state, with opposed spins and no net moment, has a gap that is 0.07 eV wider."]}, "run_times": {"this_property": ["Our DFT code, r²SCAN single point with Bader charges (18 atoms, 192 k-points, spin-polarised): 7.2 min on 16 vCPUs (Intel Xeon)."]}}